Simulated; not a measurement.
{"formula": "Hf3Pd2CuAl3", "space_group": "P-62m", "property": "electric field gradients and quadrupole couplings", "method": {"name": "r²SCAN", "program": "our DFT code", "known_error": "In our tests on 74 crystals, 83 quadrupole couplings of various elements lay typically 10% from the measured ones, and within 25% four times in five, though small ones can be far off."}, "notes": ["The gradients are for atoms at rest. Vzz is the tensor's principal value of largest size. A coupling is the size of eQVzz/h, for the isotope's tabulated quadrupole moment Q (Stone, IAEA, INDC(NDS)-0833, 2021).", "Spin–orbit coupling is left out, which can move the gradients at and beside Hf. In our tests it moved some heavy elements' by next to nothing, and Bi's in Bi₂Se₃ by over half.", "The gradient at Pd is what is left of large parts that cancel. In our repeats of gradients over 0.3 × 10²¹ V/m² that passed our other checks, our DFT code's and VASP's sizes differed by over a quarter at 3 of 36 sites of Pd and 12 of 55 of Pt."], "caution": "Some of these results are doubtful; see the notes after them.", "structure": {"cell": {"a": 7.06, "c": 3.526}, "sites": [["Hf", "3f", 0.3984, 0, 0], ["Pd", "2d", "1/3", "2/3", 0.5], ["Cu", "1a", 0, 0, 0], ["Al", "3g", 0.7514, 0, 0.5]], "relaxed_in": "r²SCAN", "starting_structure": "a calculated one from the Alexandria database"}, "values": {"sites": {"Hf": {"Vzz_1e21_V_per_m2": 11.5, "asymmetry": 0.53, "isotope": "177Hf", "quadrupole_coupling_size_MHz": 938, "highest_NQR_line_MHz": 195}, "Pd": {"Vzz_1e21_V_per_m2": 6.87, "asymmetry": 0.0, "isotope": "105Pd", "quadrupole_coupling_size_MHz": 110, "highest_NQR_line_MHz": 32.9}, "Cu": {"Vzz_1e21_V_per_m2": 2.48, "asymmetry": 0.0, "Vzz_axis": "along c", "isotope": "63Cu", "quadrupole_coupling_size_MHz": 13.2, "highest_NQR_line_MHz": 6.6}, "Al": {"Vzz_1e21_V_per_m2": -1.29, "asymmetry": 0.75, "isotope": "27Al", "quadrupole_coupling_size_MHz": 4.57, "highest_NQR_line_MHz": 1.26}}}, "ground_state": {"method": "r²SCAN", "program": "our DFT code", "energy_above_hull_meV_per_atom": 36, "magnetic_order": "none"}, "notes_on_the_results": {"notes": ["By Löwdin's projections, Cu's d orbitals hold 9.66 electrons, and dxy + dx²−y² − (dxz + dyz)/2 − dz² is −0.03, with z along the axis of Vzz. These counts move charge from anions to cations, so they compare only between sites with like neighbours, and to about 0.03 electron. A positive imbalance makes Vzz more positive, but uneven p orbitals, which aren't counted, often outweigh it.", "At Hf, Pd and Al, a coarser mesh of k-points may change the gradient by up to a quarter, or by 0.04 × 10²¹ V/m² where it is small."]}, "run_times": {"this_property": ["Our DFT code, r²SCAN single point with electric field gradients (9 atoms, 3,312 k-points): 23 s on 16 vCPUs (AMD EPYC).", "Our DFT code, r²SCAN single point with electric field gradients (9 atoms, 1,458 k-points): 45 s on 4 vCPUs (AMD EPYC).", "Our DFT code, r²SCAN single point (9 atoms, 686 k-points): 41 s on 4 vCPUs (AMD EPYC).", "Together these used 12 vCPU-minutes."]}}